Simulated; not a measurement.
{"formula": "Rh3Bi2As2", "space_group": "P2_1/c", "property": "electric field gradients and quadrupole couplings", "method": {"name": "r²SCAN", "program": "dft", "known_error": "In our tests on 74 crystals, 83 quadrupole couplings of various elements lay typically 10% from the measured ones, and within 25% four times in five, though small ones can be far off."}, "notes": ["The gradients are for atoms at rest. Vzz is the tensor's principal value of largest size. A coupling is the size of eQVzz/h, for the isotope's tabulated quadrupole moment Q (Stone, IAEA, INDC(NDS)-0833, 2021, and for Bi arXiv:2503.19488). A site's number counts its element's sites in the structure's order. The gradients are calculated with harder PAW data than usual, which can change the gradients at elements other than Bi by about a tenth.", "Spin–orbit coupling is left out, which can move the gradients at and beside Bi. In our tests it moved some heavy elements' by next to nothing, and Bi's in Bi₂Se₃ by over half."], "caution": "Some of these results are doubtful; see the notes after them.", "structure": {"cell": {"a": 6.637, "b": 6.827, "c": 6.773, "beta": 112.71}, "sites": [["Rh", "2a", 0, 0, 0], ["Rh", "4e", 0.3137, 0.0323, 0.7999], ["Bi", "4e", 0.1433, 0.6524, 0.9009], ["As", "4e", 0.3603, 0.1566, 0.1518]], "relaxed_in": "r²SCAN", "starting_structure": "a calculated one from the Alexandria database"}, "values": {"sites": {"Rh1": {"Vzz_1e21_V_per_m2": -3.43, "asymmetry": 0.94}, "Rh2": {"Vzz_1e21_V_per_m2": 2.61, "asymmetry": 0.51}, "Bi": {"Vzz_1e21_V_per_m2": 42.9, "asymmetry": 0.39, "Vzz_axis": "at 84° to its shortest bond (to Rh)", "isotope": "209Bi", "quadrupole_coupling_size_MHz": 438, "highest_NQR_line_MHz": 72.0}, "As": {"Vzz_1e21_V_per_m2": 14.8, "asymmetry": 0.51, "isotope": "75As", "quadrupole_coupling_size_MHz": 111, "highest_NQR_line_MHz": 57.9}}}, "ground_state": {"method": "r²SCAN", "program": "dft", "energy_above_hull_meV_per_atom": 81, "magnetic_order": "none"}, "notes_on_the_results": {"notes": ["By Löwdin's projections, Bi's p orbital along the axis of Vzz holds 0.92 electrons, and the two across it 1.06 each on average. These counts move charge from anions to cations, so they compare only between sites with like neighbours, and to about 0.03 electron. In our tests an imbalance of under 0.2 electron followed the gradient poorly.", "At Rh1, Rh2 and As, a coarser mesh of k-points may change the gradient by up to a quarter, or by 0.04 × 10²¹ V/m² where it is small.", "Where the asymmetry is near 1, Vzz's sign and axis say little."]}, "run_times": {"this_property": ["r²SCAN single point with electric field gradients, 2 runs (14 atoms, 800 eV cutoff): 76 s (336 k-points) and 2.6 min (672 k-points) on 16 vCPUs (Intel Xeon).", "r²SCAN single point (14 atoms, 336 k-points): 35 s on 16 vCPUs (Intel Xeon).", "Together these used 71 vCPU-minutes."]}}